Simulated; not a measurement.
{"formula": "InGaSn", "space_group": "Fmmm", "property": "relaxed structure and formation energy", "method": {"name": "r²SCAN", "program": "dft", "known_error": "On alloys and other crystals with few anions or none in our tests, it missed measured formation enthalpies by 0.05 eV per atom and volumes by 1.5% on average. Its competing phases and elements may have used any of our builds. Put on one zero, their energies agreed within 0.13 meV per atom in nine of ten, but about one magnetic run in fifty ended in another state."}, "notes": ["A learned potential took the relaxation's first steps, and DFT finished it. No distortion of lower symmetry was looked for, except any that an order of spins or orbitals brings, so the crystal may be unstable against one.", "The values with spin–orbit coupling rest on a further run, with no atom moved. All the others leave it out.", "The hull is built from a list of measured and predicted phases of these elements, in the same method. Most of those were relaxed by a learned potential and then loosely by DFT, which in a few left the potential's cell as it was.", "The states at the Fermi level are averaged over about 0.1 eV.", "The formation energy is relative to tetragonal In, α-Ga and grey Sn.", "Our list of phases has no other structure of this formula, so none was compared.", "r²SCAN puts grey tin, the reference for Sn, about 0.1 eV per atom too far below white tin, the metal (against the real difference in Mehl et al., arXiv:2010.07168). So a metal's formation energy can be about 0.1 eV too high for each Sn atom, as our fit to measured intermetallics also finds, with a wide scatter. That changes its energy above the hull only where elemental Sn is a competing phase."], "caution": "Some of these results are doubtful; see the notes after them.", "values": {"formation_energy_eV_per_atom": 0.13, "energy_above_hull_meV_per_atom": 130, "cohesive_energy_eV_per_atom": 2.7, "band_gap_eV": 0.0, "states_at_fermi_level_per_eV_per_atom": 0.42, "unenhanced_sommerfeld_coefficient_mJ_per_K2_per_mol_of_atoms": 0.99, "density_g_per_cm3": 6.95, "volume_Å3_per_atom": 24.17, "magnetic_order": "none", "formation_energy_with_spin_orbit_eV_per_atom": 0.132, "band_gap_with_spin_orbit_eV": 0.0, "states_at_fermi_level_with_spin_orbit_per_eV_per_atom": 0.42, "dimensions_of_bonding": 3, "is_polar": false, "nearest_neighbours_Å": {"Ga–Ga": 2.74, "In–Ga": 3.02, "Sn–Sn": 3.13}, "neighbours": {"In": "4 Ga at 3.02 Å, 3 In (1 at 3.18 and 2 at 3.51 Å) and 4 Sn at 3.53 Å", "Ga": "2 Ga at 2.74 Å (180° apart), 4 In at 3.02 Å and 4 Sn at 3.14 Å", "Sn": "3 Sn (1 at 3.13 and 2 at 3.28 Å), 4 Ga at 3.14 Å and 4 In at 3.53 Å"}, "lowest_mixture_of_other_formulas": [{"formula": "Ga", "share_of_atoms": 0.333}, {"formula": "In", "share_of_atoms": 0.333}, {"formula": "Sn", "share_of_atoms": 0.333}], "energy_above_that_mixture_meV_per_atom": 130}, "structure": {"cell": {"a": 5.481, "b": 10.737, "c": 9.855}, "sites": [["In", "8h", 0, 0.1479, 0], ["Ga", "8f", 0.25, 0.25, 0.25], ["Sn", "8i", 0, 0, 0.3411]], "relaxed_in": "r²SCAN", "before_relaxation": {"source": "a calculated one from the Alexandria database", "space_group": "Fmmm", "cell": {"a": 5.758, "b": 9.974, "c": 10.425}, "sites": [["In", "8h", 0, 0.158, 0], ["Ga", "8f", 0.25, 0.25, 0.25], ["Sn", "8i", 0, 0, 0.3482]]}}, "notes_on_the_results": {"notes": ["In a separate calculation of its elastic constants at 0 K, a strain lowered the structure's energy, so it came out mechanically unstable. These values are for it undistorted.", "No moments survive from a start with parallel spins."]}, "run_times": {"relaxation_and_ground_state": ["The learned potential PET-MAD, first guess at the structure, which DFT may not use (6 atoms): 13 s on 4 vCPUs (Intel Xeon).", "r²SCAN single point, 3 runs (6 atoms): from 8 s (240 k-points, light settings) to 12 s (240 k-points, spin-polarised, light settings) on 4 vCPUs (AMD EPYC), summing to 29 s.", "r²SCAN relaxation (6 atoms, 256 k-points, 8 steps): 29 s on 4 vCPUs (AMD EPYC).", "r²SCAN relaxation (6 atoms, 9×9×9 k-mesh, 9 steps): 18 s on 16 vCPUs (AMD EPYC).", "r²SCAN single point with band energies (6 atoms, 7×7×7 k-mesh, bands at 264 k-points): 8 s on 16 vCPUs (AMD EPYC).", "r²SCAN single point with density of states (6 atoms, 162 k-points, 1,296-point k-mesh for the density of states): 18 s on 4 vCPUs (AMD EPYC).", "r²SCAN+SOC single point with density of states (6 atoms, 162 k-points, 1,296-point k-mesh for the density of states): 21 s on 16 vCPUs (AMD EPYC).", "Together these used 18 vCPU-minutes."]}}